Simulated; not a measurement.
{"formula": "Mg2ZnSe2S", "space_group": "Cmc2_1", "property": "point defect", "of": {"defect": "S on Se's site"}, "method": {"name": "HSE06 supercell at one k-point, with the atoms held where r²SCAN left them after a search in PBEsol, and corrected for its size", "program": "VASP 6.6.1, with our DFT code for the band gap and the permittivities, and pydefect 0.10.1 for the correction", "known_error": "This sort of defect wasn't checked systematically, but donors' levels deeper than 0.1 eV were 0.3 eV from measured ones on average, and anion vacancies' 0.5 eV; it binds localised holes less deeply than our study in r²SCAN, by up to 2 eV in the widest gaps."}, "notes": ["Charges from +2 to −2 were calculated, in a supercell of 48 atoms whose images lie 9.6 Å apart. There, at one mean-value k-point, away from Γ, VASP relaxed 17 defect structures with PBEsol, and then, with r²SCAN, the best at each charge that the defect held. A relaxation stops, often at its first step in the second functional, once it is predicted to gain under 4 meV more in the first or 8 meV in the second, and that gain is counted. One that runs out of steps may have up to 50 meV left. The size correction (after Kumagai and Oba) uses a static permittivity of 7.2 to 7.8 by axis.", "An electron that might trap itself beside it wasn't sought. Only the nearest neighbours are listed, so longer bonds may be left out.", "The remaining notes are on the crystal's structure and ground state.", "The gap in r²SCAN is typically 20 to 30% too narrow, by our tests."], "caution": "Some of these results are doubtful; see the notes after them.", "structure": {"cell": {"a": 12.335, "b": 7.063, "c": 6.575}, "sites": [["Mg", "8b", 0.1598, 0.1744, 0], ["Zn", "4a", 0, 0.3483, 0.4813], ["Se", "8b", 0.1596, 0.1752, 0.6086], ["S", "4a", 0, 0.3472, 0.1233]], "relaxed_in": "r²SCAN", "starting_structure": "a calculated one from the Alexandria database"}, "values": {"host_band_gap_eV": 3.53, "stable_charges": [0], "transition_levels": []}, "ground_state": {"method": "r²SCAN", "program": "our DFT code", "energy_above_hull_meV_per_atom": 30, "magnetic_order": "none"}, "notes_on_the_results": {"notes": ["VASP then ran HSE06 on two of the defect's structures and on the perfect cell, with the atoms held. Those are the states that were stable in r²SCAN or might become so, and the hybrid hasn't tested any other charge. The valence-band top is the perfect cell's highest level, moved by r²SCAN's step from its k-point to the true top, and the gap of 3.5 eV is HSE06's by our DFT code.", "The defect is neutral at every Fermi level, with no level found in the gap. No positive state was found to be stable in the gap (though the crossing (+1/0) lies only 0.31 eV inside the valence band). No negative state was found to be stable in the gap.", "Counting from the valence-band top, the study from r²SCAN's energies, in the same gap, has (+1/0) at 0.15 eV. That study's energy at a charge of +1 isn't plain r²SCAN's, whose self-interaction tends to spread a carrier. The trapped hole's energy is taken from its orbital, as calculated in the same structure without that carrier.", "At a charge of 0, it has 1 Zn at 2.37 Å and 3 Mg at 2.47 Å, where Se had 1 Zn at 2.46 Å and 3 Mg at 2.57 Å.", "HSE06 often makes so wide a gap too narrow, by a few tenths of an eV or, in the widest, by over 2 eV, so levels may lie further from one edge or both than is given, and one just inside the true gap may be missed."]}, "run_times": {"this_property": ["Our DFT code, r²SCAN single point (12 atoms, 36 k-points): 10 s on 4 vCPUs (AMD EPYC).", "Our DFT code, HSE06 single point (12 atoms, 3×3×3 k-mesh): 38 s on 16 vCPUs (AMD EPYC).", "Our DFT code, r²SCAN single point with band energies (12 atoms, 64 k-points, bands at 4 k-points): 14 s on 4 vCPUs (AMD EPYC).", "Our DFT code, r²SCAN DFPT Γ-point phonons, permittivity and Born charges with their ground state (12 atoms, 36 k-points, further k-points of its own for the field's response): 40 s on 16 vCPUs (AMD EPYC).", "pydefect, finite-size charge corrections, 18 runs: 2 to 4 s each on 4 vCPUs (AMD EPYC), summing to 47 s.", "Its runs, timed or not, include those on the perfect crystal, and the semilocal search for the defect's structures."]}}